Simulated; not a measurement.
{"formula": "Y2O2S", "space_group": "P6_3/mmc", "property": "Bader charges", "method": {"name": "r²SCAN, with Bader's analysis of the density", "program": "our DFT code", "known_error": "In our tests on over 100 crystals, our DFT code's and VASP's mean charges of an element differed by 0.01 e in the median, and by about 0.3 e at most, in perchlorates, where our DFT code's match a calculation with all the electrons."}, "notes": ["A Bader charge is not an oxidation state: in a salt it's usually smaller, and in an alloy it also counts how the atoms share the space.", "Our own script averages the atoms' charges, and gives any maximum of the density on a bond between two like atoms of a non-metal or metalloid to those atoms.", "The remaining notes are on the crystal's structure and ground state.", "The gap in r²SCAN is typically 20 to 30% too narrow, by our tests."], "structure": {"cell": {"a": 3.78, "c": 13.345}, "sites": [["Y", "4f", "1/3", "2/3", 0.1076], ["O", "4f", "1/3", "2/3", 0.5645], ["S", "2b", 0, 0, 0.25]], "relaxed_in": "r²SCAN", "starting_structure": "a calculated one from the Alexandria database"}, "values": {"mean_charges_e": {"Y": 2.16, "O": -1.44, "S": -1.43}, "mean_basin_volumes_Å3": {"Y": 13.0, "O": 14.6, "S": 27.4}}, "ground_state": {"method": "r²SCAN", "program": "our DFT code", "energy_above_hull_meV_per_atom": 12, "magnetic_order": "none"}, "notes_on_the_results": {"notes": ["The remaining notes are on the crystal's structure and ground state.", "The crystal lies 12 meV per atom above another structure of this formula, one from the Materials Project in space group P-3m1."]}, "run_times": {"this_property": ["Our DFT code, r²SCAN single point with Bader charges (10 atoms, 300 k-points): 7 s on 4 vCPUs (AMD EPYC)."]}}